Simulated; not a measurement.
{"formula": "MgPtO3", "space_group": "R3c", "property": "electronic permittivity and Born charges", "method": {"name": "HSE06 perturbation theory, with the ions held, on the structure from r²SCAN", "program": "dft", "known_error": "In our tests of HSE06 on 19 crystals without moments, the electronic permittivity was typically 2% from the measured one, and at worst 35% too low."}, "notes": ["The indices and the reflectance, at normal incidence, hold well below the gap and above the vibrations, and the polarisability is by Clausius and Mossotti's relation. A single permittivity is a mean over directions, and the single index and the reflectance follow from the mean electronic permittivity. The principal indices are listed lowest first, and the birefringence is their spread.", "Tensors have x along a and y in the plane of a and b, and a Born tensor is that of the atom at its site's listed position, with a row for each direction of the field.", "The structure's stability wasn't tested in HSE06.", "The values leave out spin–orbit coupling.", "The remaining notes are on the crystal's structure and ground state.", "In our tests on compounds of Rh, Ir, Pd, Pt or Au with oxygen or a halogen, the gap in r²SCAN was typically 30 to 50% narrower than HSE06's, which may itself be too wide."], "values": {"electronic_permittivity": 6.72, "refractive_index": 2.59, "principal_refractive_indices": [2.557, 2.557, 2.66], "birefringence": 0.103, "reflectance_below_the_gap": 0.196, "electronic_polarisability_Å3_per_formula_unit": 8.22, "electronic_permittivity_tensor": [[6.54, 0, 0], [0, 6.54, 0], [0, 0, 7.07]], "born_charges_e": [{"site": "Mg", "mean": 2.05, "tensor": [[2.07, 0.12, 0], [-0.12, 2.07, 0], [0, 0, 2.02]]}, {"site": "Pt", "mean": 3.24, "tensor": [[3.03, 1.3, 0], [-1.3, 3.03, 0], [0, 0, 3.65]]}, {"site": "O", "mean": -1.76, "tensor": [[-0.91, -0.08, 0.15], [-0.08, -2.5, -1.34], [0.24, -1.33, -1.89]]}]}, "structure": {"cell": {"a": 5.149, "c": 13.722}, "sites": [["Mg", "6a", 0, 0, 0], ["Pt", "6a", 0, 0, 0.2027], ["O", "18b", 0.0348, 0.3631, 0.273]], "relaxed_in": "r²SCAN", "starting_structure": "a calculated one from the Open Quantum Materials Database"}, "ground_state": {"method": "r²SCAN", "program": "dft", "energy_above_hull_meV_per_atom": 21, "magnetic_order": "none"}, "run_times": {"this_property": ["HSE06 single point (10 atoms, 50 k-points): 11 s on 16 vCPUs (Intel Xeon).", "HSE06 DFPT permittivity and Born charges with their ground state (10 atoms, 50 k-points, further k-points of its own for the field's response): 35 s on 16 vCPUs (Intel Xeon).", "Together these used 12 vCPU-minutes."]}}